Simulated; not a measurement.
{"reaction": "HfCl3(NiPr2) → HfCl3 + NiPr2", "what": "Loss of NiPr2 from trichloro(diisopropylamido)hafnium as a radical, in the gas", "ligands": {"NiPr2": "diisopropylamido"}, "about": "Each species is calculated as one uncharged molecule in vacuum, in its lowest form found, whatever its form in a real solid, liquid or vapour. Molecules are chosen to fill series, and some have never been made.", "series": ["Loss of NiPr2 from MCl3(NiPr2) as a radical, in the gas", "Loss of X from HfCl3X as a radical, in the gas", "Loss of NiPr2 from Hf(NiPr2)Z3 as a radical, in the gas"], "method": {"program": "The DFT code, in Gaussian basis sets, with all electrons and scalar relativity (X2C).", "structures": "Shapes, conformers and spins were searched with the learned potential OrbMol-v2. The lowest few of each spin were then relaxed in PBE0-D3(BJ), which also gave the harmonic vibrations. That used x2c-TZVPPall on C and H, and the energies' basis on other atoms.", "energies": "Single points on those structures, each with a search for lower electronic states, in x2c-TZVPPall (quadruple zeta from K on) with added diffuse functions, and with no counterpoise correction. Open shells are unrestricted, and so is a singlet where that lowers it. Each species has the spin that is lowest in ωB97M-V, which is the main method. ωB97M(2) is a double hybrid. Its second-order term can fail badly for a partly filled d shell, above all in the first row.", "CCSD(T)": "On restricted Hartree–Fock orbitals, in x2c-TZVPPall, plus MP2's change on going to x2c-QZVPPall with added diffuse functions. Hf to Hg instead have cc-pwCVTZ-PP and cc-pwCVQZ-PP, with core potentials. The valence is correlated, with any shells just under it, and the rest is frozen. It isn't extrapolated to a complete basis.", "thermal_terms": "An ideal gas at 1 bar, of rigid rotors with PBE0-D3(BJ)'s unscaled harmonic vibrations. The entropy of modes under about 100 cm⁻¹ is damped by Grimme's formula. Only one conformer counts, so entropies and free energies of floppy molecules are rough. All the methods share these terms, and the spin–orbit shift.", "charges_and_bond_orders": "Intrinsic charges and spin populations come from the DFT code's own form of intrinsic atomic orbitals, and bond orders are Wiberg–Mayer indices in similar orbitals.", "spin_orbit_coupling": "Its shift is that of self-consistent two-component PBE0, in a triple-zeta basis with spin–orbit core potentials on heavy atoms. A light degenerate radical has its first-order lowering instead, and a free F, Cl or Br atom has its hydride's shift plus that lowering (an atom's from the DFT code's built-in PBE atom)."}, "check_against_measurements": "This reaction counts as unchecked, as the check had too few cases like it. On 30 measured transition metals' bond enthalpies (nearly all to F, Cl or methyl, and none of them to Zr or Hf), ωB97M-V is off by a mean of 18 kJ/mol (4.8%), and passes the marks that were set beforehand.", "check_of_the_search": "Of 139 random reactions that were searched again, with 2.5 times the effort and other random starts, 0 of 263 species and 2 of 32 saddles came out over 4 kJ/mol lower. The largest fall in a barrier was 41 kJ/mol (13%). The reaction enthalpies moved by a mean of 0.1 kJ/mol (0.04%). That leaves out 1 whose repeat hadn't ended.", "products_less_reactants": {"enthalpy_at_298_K_kJ_per_mol": {"ωB97M-V": 407.3, "PBE0-D3(BJ)": 395.4, "r²SCAN-D4": 385.0, "ωB97M(2)": 419.0, "CCSD(T)": 417.7}, "agreement": "The 5 values agree on its sign. They span 34 kJ/mol, or 8% of ωB97M-V's.", "its_parts_kJ_per_mol": {"ωB97M-V electronic energy": 417.0, "spin–orbit shift": -0.5, "PBE0-D3(BJ) zero-point energy": -9.5, "heating to 298 K": 0.3}, "PBE0-D3(BJ)_entropy_at_298_K_J_per_mol_K": 197, "ωB97M-V_Gibbs_energy_at_1_bar_kJ_per_mol": {"298 K": 349, "500 K": 308, "700 K": 267}, "D3(BJ)_dispersion's_part_of_PBE0's_value_kJ_per_mol": 29.2}, "the_broken_bond_in_PBE0-D3(BJ)": {"ligand": "NiPr2", "distances_Å": {"Hf–N": 1.965}, "bond_order": 1.13, "relaxed_force_constant_N_per_m": 387, "ligand's_intrinsic_charge_e": -0.15, "ligand's_Bader_charge_e": -0.46, "electronic_energy_to_part_the_unrelaxed_fragments_kJ_per_mol": 447, "their_relaxation_afterwards_kJ_per_mol": {"the rest": -25, "the ligand": -18}}, "ceilings_on_the_rate": {"method": "A rough ceiling, as no path was searched: the equilibrium constant, times the rate at which the two products would rejoin if every collision of hard spheres 5 Å across did so, and at most kT/h. A barrier to rejoining, a change of spin or the need to line up makes the real rate lower, perhaps by powers of ten. It's the forward rate alone, in the high-pressure limit, so a small molecule at a reactor's pressure can be far slower, and a surface far faster. The rates aren't checked against measurements, and an error of 10 kJ/mol changes one 8-fold at 300 °C. The methods share their entropies, whose error can be tenfold too, and isn't in the spread.", "200 °C": {"log10_of_the_rate_per_s": {"ωB97M-V": -24.9, "PBE0-D3(BJ)": -23.6, "r²SCAN-D4": -22.5, "ωB97M(2)": -26.2, "CCSD(T)": -26.1}, "spread_across_methods_in_powers_of_ten": 3.8, "in_ωB97M-V": {"set_by": "the products' parting", "ΔH_kJ_per_mol": 405, "log10_of_the_prefactor_of_exp(−ΔH/RT)_per_s": 19.8}}, "300 °C": {"log10_of_the_rate_per_s": {"ωB97M-V": -17.1, "PBE0-D3(BJ)": -16.0, "r²SCAN-D4": -15.1, "ωB97M(2)": -18.2, "CCSD(T)": -18.0}, "spread_across_methods_in_powers_of_ten": 3.1, "in_ωB97M-V": {"set_by": "the products' parting", "ΔH_kJ_per_mol": 404, "log10_of_the_prefactor_of_exp(−ΔH/RT)_per_s": 19.7}}, "400 °C": {"log10_of_the_rate_per_s": {"ωB97M-V": -11.6, "PBE0-D3(BJ)": -10.7, "r²SCAN-D4": -9.9, "ωB97M(2)": -12.5, "CCSD(T)": -12.4}, "spread_across_methods_in_powers_of_ten": 2.6, "in_ωB97M-V": {"set_by": "the products' parting", "ΔH_kJ_per_mol": 403, "log10_of_the_prefactor_of_exp(−ΔH/RT)_per_s": 19.7}}}, "species": [{"species": "HfCl3(NiPr2)", "name": "trichloro(diisopropylamido)hafnium", "formula": "C6H14Cl3HfN", "spin": "singlet", "starts_relaxed": {"by the learned potential": 32, "by DFT, until clearly higher": 1}, "in_PBE0-D3(BJ)": {"bonds_to_the_centre": [{"ligand": "Cl", "count": 1, "distances_Å": {"Hf–Cl": 2.325}, "bond_order": 1.04, "relaxed_force_constant_N_per_m": 240, "ligand's_intrinsic_charge_e": -0.33}, {"ligand": "Cl", "count": 2, "distances_Å": {"Hf–Cl": 2.341}, "bond_order": 0.96, "relaxed_force_constant_N_per_m": 228, "ligand's_intrinsic_charge_e": -0.38}, {"ligand": "NiPr2", "count": 1, "distances_Å": {"Hf–N": 1.965}, "bond_order": 1.13, "relaxed_force_constant_N_per_m": 387, "ligand's_intrinsic_charge_e": -0.15}], "angles_degrees": {"Cl–Hf–Cl": [111], "Cl–Hf–N": [108]}, "centre's_charge_e": {"intrinsic": 1.23, "Bader": 2.41}, "dipole_moment_D": 3.96, "highest_filled_level_eV": -7.14, "orbital_gap_eV": 5.81, "zero_point_energy_kJ_per_mol": 520.4, "entropy_at_298_K_J_per_mol_K": 540, "strongest_harmonic_infrared_bands_[cm⁻¹,km/mol]": [[372, 86], [380, 60], [1232, 90], [2876, 55], [3133, 78]], "atoms_Å": "Hf 0.000 0.000 0.000; Cl -1.389 -1.815 0.429; Cl 2.130 -0.709 -0.666; Cl -0.947 1.421 -1.600; C -1.790 1.072 3.102; C -0.275 0.943 3.043; C 0.202 -0.338 3.709; N 0.203 1.024 1.665; C 1.083 2.147 1.316; C 2.411 2.096 2.056; C 0.387 3.493 1.444; H -2.138 1.060 4.136; H -2.120 2.000 2.635; H -2.264 0.238 2.578; H 0.155 1.787 3.592; H -0.216 -1.211 3.203; H 1.290 -0.413 3.676; H -0.116 -0.372 4.753; H 1.331 2.033 0.238; H 2.912 1.143 1.882; H 3.067 2.900 1.719; H 2.261 2.219 3.131; H 0.122 3.695 2.484; H 1.044 4.297 1.108; H -0.523 3.515 0.844"}}, {"species": "HfCl3", "name": "hafnium trichloride", "formula": "Cl3Hf", "spin": "doublet", "⟨S²⟩_in_ωB97M-V": 0.751, "starts_relaxed": {"by the learned potential": 16, "by DFT, until clearly higher": 5}, "in_PBE0-D3(BJ)": {"bonds_to_the_centre": [{"ligand": "Cl", "count": 3, "distances_Å": {"Hf–Cl": 2.307}, "bond_order": 1.06, "relaxed_force_constant_N_per_m": 251, "ligand's_intrinsic_charge_e": -0.33}], "angles_degrees": {"Cl–Hf–Cl": [120]}, "centre's_charge_e": {"intrinsic": 1.0, "Bader": 1.93}, "centre's_intrinsic_spin_population": 1.05, "dipole_moment_D": 0.0, "highest_filled_level_eV": -6.13, "orbital_gap_eV": 3.63, "zero_point_energy_kJ_per_mol": 8.3, "entropy_at_298_K_J_per_mol_K": 347, "strongest_harmonic_infrared_bands_[cm⁻¹,km/mol]": [[393, 173]], "atoms_Å": "Hf 0.000 0.000 0.000; Cl 0.525 -2.243 0.124; Cl -2.089 0.659 -0.722; Cl 1.567 1.585 0.594"}}, {"species": "NiPr2", "name": "diisopropylaminyl radical", "formula": "C6H14N", "smiles": "CC(C)[N]C(C)C", "spin": "doublet", "⟨S²⟩_in_ωB97M-V": 0.754}], "run_times": ["search over shapes, conformers and spins, with the learned potential OrbMol-v2, 3 runs (4 to 25 atoms): 13 to 241 s each on 4 vCPUs (AMD EPYC).", "PBE0-D3(BJ) relaxations and vibrations, in the DFT code (25 atoms): 403 s on 16 vCPUs (AMD EPYC).", "single points in four functionals, with PBE0's charges and bond orders, in the DFT code (25 atoms): 200 s on 16 vCPUs (AMD EPYC).", "PBE0-D3(BJ) relaxations and vibrations, in the DFT code (4 atoms): 500 s on 4 vCPUs (AMD EPYC).", "single points in four functionals, with PBE0's charges and bond orders, in the DFT code (4 atoms): 69 s on 4 vCPUs (AMD EPYC).", "PBE0-D3(BJ) relaxations and vibrations, in the DFT code (21 atoms): 71 s on 8 vCPUs (AMD EPYC).", "single points in four functionals, with PBE0's charges and bond orders, in the DFT code (21 atoms): 65 s on 8 vCPUs (AMD EPYC).", "PBE0 single points without and with spin–orbit coupling, in the DFT code, 2 runs (21 to 25 atoms): 65 to 93 s each on 8 vCPUs (AMD EPYC).", "CCSD(T) in a triple-zeta basis, and MP2 in a quadruple-zeta one, in the DFT code (25 atoms): 52 s on one H200.", "PBE0 single points without and with spin–orbit coupling, in the DFT code (4 atoms): 28 s on 4 vCPUs (AMD EPYC).", "CCSD(T) in a triple-zeta basis, and MP2 in a quadruple-zeta one, in the DFT code (4 atoms): 118 s on 8 vCPUs (AMD EPYC).", "CCSD(T) in a triple-zeta basis, and MP2 in a quadruple-zeta one, in the DFT code, in which at least one calculation stopped for want of memory (21 atoms): 104 s on 16 vCPUs (AMD EPYC).", "CCSD(T) in a triple-zeta basis, and MP2 in a quadruple-zeta one, in the DFT code (21 atoms): 586 s on 32 vCPUs (AMD EPYC).", "PBE0-D3(BJ) single points of the two unrelaxed fragments, in the DFT code (4 atoms): 16 s on 8 vCPUs (AMD EPYC)."]}